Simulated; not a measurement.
{"formula": "Ca2IrPt3Si4", "space_group": "P-4m2", "property": "relaxed structure and formation energy", "method": {"name": "r²SCAN", "program": "our DFT code", "known_error": "On alloys and other crystals with few anions or none in our tests, it missed measured formation enthalpies by 0.05 eV per atom and volumes by 1.5% on average. Its competing phases and elements may have used one too. Put on one zero, their energies agreed within 0.13 meV per atom in nine of ten, but about one magnetic run in fifty ended in another state."}, "notes": ["A learned potential took the relaxation's first steps, and DFT finished it. No distortion of lower symmetry was looked for, except any that an order of spins or orbitals brings, so the crystal may be unstable against one.", "The values with spin–orbit coupling rest on a further run, with no atom moved. All the others leave it out. In our tests on six compounds, our DFT code and VASP differed by 0.01 eV per atom on average in the coupling's effect on the formation energy.", "The hull is built from a list of measured and predicted phases of these elements, in the same method. Most of those were relaxed by a learned potential and then loosely by DFT, which in a few left the potential's cell as it was.", "In our tests the cohesive energies of 22 transition metals missed by 0.4 eV per atom on average, and a compound carries its elements' errors in proportion.", "The states at the Fermi level are averaged over about 0.1 eV.", "A label such as Pt1 counts that element's sites, in the structure's order.", "The formation energy is relative to fcc Ca, fcc Ir, fcc Pt and diamond Si.", "Our list of phases has no other structure of this formula, so none was compared."], "values": {"formation_energy_eV_per_atom": -1.023, "energy_above_hull_meV_per_atom": 0, "cohesive_energy_eV_per_atom": 5.72, "band_gap_eV": 0.0, "states_at_fermi_level_per_eV_per_atom": 0.29, "unenhanced_sommerfeld_coefficient_mJ_per_K2_per_mol_of_atoms": 0.68, "density_g_per_cm3": 9.46, "volume_Å3_per_atom": 17.03, "magnetic_order": "none", "formation_energy_with_spin_orbit_eV_per_atom": -1.011, "band_gap_with_spin_orbit_eV": 0.0, "states_at_fermi_level_with_spin_orbit_per_eV_per_atom": 0.3, "dimensions_of_bonding": 3, "is_polar": false, "nearest_neighbours_Å": {"Pt–Si": 2.42, "Ir–Si": 2.45, "Ca–Pt": 3.13}, "neighbours": {"Ca": "6 Pt (4 at 3.13 and 2 at 3.29 Å), 8 Si (4 at 3.15 and 4 at 3.24 Å) and 2 Ir at 3.29 Å", "Ir": "4 Si at 2.45 Å, 4 Pt at 2.89 Å and 4 Ca at 3.29 Å", "Pt1": "4 Si at 2.45 Å, 4 Ir at 2.89 Å and 4 Ca at 3.29 Å", "Pt2": "5 Si (1 at 2.42 and 4 at 2.43 Å) and 4 Ca at 3.13 Å", "Si1 and Si2": "4 Pt at 2.43 Å, 4 Si at 2.89 Å and 4 Ca at 3.24 Å [distorted cuboctahedron]", "Si3": "3 Pt (1 at 2.42 and 2 at 2.45 Å), 2 Ir at 2.45 Å and 4 Ca at 3.15 Å"}, "shortest_distances_of_other_pairs_Å": {"Pt–Pt": 3.92}, "lowest_mixture_of_other_formulas": [{"formula": "CaPt2Si2", "space_group": "P4/nmm", "share_of_atoms": 0.5, "formation_energy_eV_per_atom": -1.013, "structure_is_by_analogy": true}, {"formula": "CaIrPtSi2", "space_group": "P4/nmm", "share_of_atoms": 0.5, "formation_energy_eV_per_atom": -1.032, "structure_is_by_analogy": true}], "energy_above_that_mixture_meV_per_atom": 0}, "structure": {"cell": {"a": 4.093, "c": 10.166}, "sites": [["Ca", "2g", 0, 0.5, 0.2534], ["Ir", "1a", 0, 0, 0], ["Pt", "1b", 0.5, 0.5, 0], ["Pt", "2g", 0, 0.5, 0.6298], ["Si", "1c", 0.5, 0.5, 0.5], ["Si", "1d", 0, 0, 0.5], ["Si", "2g", 0, 0.5, 0.8677]], "relaxed_in": "r²SCAN", "before_relaxation": {"source": "a calculated one from the Alexandria database", "space_group": "P-4m2", "cell": {"a": 4.113, "c": 10.267}, "sites": [["Ca", "2g", 0, 0.5, 0.2533], ["Ir", "1a", 0, 0, 0], ["Pt", "1b", 0.5, 0.5, 0], ["Pt", "2g", 0, 0.5, 0.6305], ["Si", "1c", 0.5, 0.5, 0.5], ["Si", "1d", 0, 0, 0.5], ["Si", "2g", 0, 0.5, 0.868]]}}, "notes_on_the_results": {"notes": ["The relaxed crystal is itself among the listed phases, one from Alexandria.", "No lower state came from starting with parallel spins."]}, "run_times": {"relaxation_and_ground_state": ["The learned potential PET-MAD, first guess at the structure, which DFT may not use (10 atoms): 15 s on 4 vCPUs (AMD EPYC).", "Our DFT code, r²SCAN single point, 5 runs (10 atoms): from 9 s (64 k-points, spin-polarised) to 28 s (196 k-points, spin-polarised, light settings) on 4 vCPUs (AMD EPYC), summing to 87 s.", "Our DFT code, r²SCAN relaxation, 2 runs (10 atoms): 12 s (256 k-points, 5 steps) and 19 s (576 k-points, 4 steps) on 16 vCPUs (AMD EPYC).", "Our DFT code, r²SCAN single point with band energies (10 atoms, 256 k-points, bands at 148 k-points): 15 s on 16 vCPUs (AMD EPYC).", "Our DFT code, r²SCAN single point with density of states (10 atoms, 147 k-points, 1,176-point k-mesh for the density of states): 26 s on 4 vCPUs (AMD EPYC).", "Our DFT code, r²SCAN+SOC single point with density of states (10 atoms, 147 k-points, 1,176-point k-mesh for the density of states): 41 s on 16 vCPUs (AMD EPYC).", "Together these used 32 vCPU-minutes."]}}